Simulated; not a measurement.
{"formula": "K3DySi2O7", "space_group": "P6_3/mcm", "property": "orbital make-up of the electronic states", "method": {"name": "r²SCAN, with Löwdin's projections of the states", "program": "our DFT code", "known_error": "In our tests on 61 crystals, our DFT code and VASP agreed within 0.05 eV on a centre and 1 point on a share nine times in ten, but another choice of orbitals often changes a share by 10 to 60% of itself, and typically moves a centre by 0.1 eV, or by 0.3 for an early metal's d and 0.7 for a metal's p."}, "notes": ["Our DFT code projects the states on free atoms' orbitals, made orthogonal by Löwdin's method, and our own script averages over energy, so counts and shares are approximate.", "A shell's centre is the mean energy of the middle 80% of its filled states, over all its element's atoms, and its marks are the means around their 10% and 90% points. Its count includes its share of the bonds, so a formally empty shell has one too.", "What a shell has below the lowest energy that is counted, as in the 2s bands of N, O and F, is left out, so its count can be short.", "Energies are from the valence-band top, and states are counted down to −12 eV, or −17 for K 3p. A shell may have gaps between its marks, so its centre is a mean and needn't be a level. Weight in a distant band can pull a mark far out, and the centre too.", "The shares of the highest filled and the lowest empty state are means over any states that are degenerate with them. Those within 0.3 eV can differ, since a flatter band nearby can outweigh that state.", "The d shell of Dy is wide enough to take in part of the neighbours' states, so its weight in the filled states can be too high.", "The remaining notes are on the crystal's structure and ground state.", "Dy is calculated as trivalent, with its 4f electrons held in the core, so their moment and levels are left out. Its PAW file is pslibrary's, regenerated with an added f projector that was set by agreement with VASP.", "The gap in r²SCAN is usually too narrow, but the 4f levels that are left out, above all Pr's and Tb's, can really lie inside a wide gap, and make the real one narrower still."], "caution": "Some of these results are doubtful; see the notes after them.", "values": {"filled_shells": {"K 3p": {"electrons_per_atom": 6.0, "centre_eV": -12.02, "lower_mark_eV": -12.3, "upper_mark_eV": -11.9}, "Dy 5d": {"electrons_per_atom": 1.3, "centre_eV": -2.72, "lower_mark_eV": -4.9, "upper_mark_eV": -1.0}, "Si 3p": {"electrons_per_atom": 0.9, "centre_eV": -3.68, "lower_mark_eV": -5.6, "upper_mark_eV": -1.8}, "O 2p": {"electrons_per_atom": 5.2, "centre_eV": -2.12, "lower_mark_eV": -4.8, "upper_mark_eV": -0.5}}, "shares_within_0.3_eV_of_the_valence_band_top_percent": {"O 2p": 98, "the rest": 1}, "shares_within_0.3_eV_of_the_conduction_band_bottom_percent": {"Dy 5d": 5, "O 2p": 3, "Si 3p": 1, "the rest": 91}, "shares_of_the_highest_filled_state_percent": {"O 2p": 99, "the rest": 1}, "shares_of_the_lowest_empty_state_percent": {"Dy 5d": 5, "O 2p": 1, "Si 3p": 1, "the rest": 94}}, "structure": {"cell": {"a": 9.857, "c": 14.352}, "sites": [["K", "2b", 0, 0, 0], ["K", "4c", "1/3", "2/3", 0.25], ["K", "12k", 0.3319, 0, 0.0904], ["Dy", "2a", 0, 0, 0.25], ["Dy", "4d", "1/3", "2/3", 0], ["Si", "12k", 0.3416, 0, 0.6429], ["O", "6g", 0.5923, 0, 0.25], ["O", "12k", 0.1773, 0, 0.6476], ["O", "24l", 0.1554, 0.4773, 0.5918]], "relaxed_in": "r²SCAN", "starting_structure": "a measured one from the Crystallography Open Database"}, "ground_state": {"method": "r²SCAN", "program": "our DFT code", "energy_above_hull_meV_per_atom": 0, "magnetic_order_without_4f_moments": "none"}, "notes_on_the_results": {"notes": ["The highest energy at which K 3p holds most of the states is −11.83 eV, and the next band begins 4.50 eV above that.", "The rest of the states lies in shells that aren't named, such as most elements' outer s, or in no orbital, as between the atoms. At the conduction-band bottom it is so large that the named shells are a poor description. Most metals' empty p shells aren't projected on, so their neighbours' counts and shares take in part of that weight.", "The remaining notes are on the crystal's structure and ground state.", "Learned potentials relaxed some other structures of this formula and put them higher, and DFT didn't calculate them, so one may still be lower."]}, "run_times": {"this_property": ["Our DFT code, r²SCAN single point with density of states (78 atoms, 3×3×3 k-mesh, 196-point k-mesh for the density of states): 3.4 min on 16 vCPUs (Intel Xeon)."]}}